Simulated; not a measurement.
{"formula": "CdZnS2", "space_group": "Pmc2_1", "property": "phonon spectrum", "method": {"name": "harmonic phonons by finite displacements in r²SCAN", "program": "The DFT code for the forces and phonopy 4.13 for the interpolation, with our own scripts for the force constants and sums", "known_error": "In our tests of r²SCAN on insulators without moments, the highest optical frequency at Γ, without any longitudinal shift, was typically 1.3% from the measured one (91 crystals) and the entropy at 298 K 1.2% (62), with nine in ten within about 6 and 4%, but one soft polar mode was 30% too low."}, "notes": ["The force constants are from frozen waves at 12 distinct wavevectors, on a superlattice that is at least 13 Å across.", "The LO–TO splitting is from Born charges and ε∞ found by perturbation theory with r²SCAN.", "The optical frequencies at Γ are without the shift of the longitudinal modes.", "The sums over the modes are given whether or not the crystal survives to each temperature, and leave out anharmonicity and thermal expansion.", "An instability between the calculated wavevectors could be missed, as could a weak one to a uniform strain.", "The Debye temperature is that of a Debye spectrum with the same mean frequency, and can lie far from the usual one, which rests on the sound waves.", "The dispersion's lines are in the reciprocal axes of the conventional cell, and run from Γ up to the wave that doubles the primitive cell. A point with * is interpolated, which is least sure for the lowest branches, and can make a real mode imaginary. At ζ = 0 the longitudinal modes have their shift for that direction.", "Wavevectors q are in the reciprocal axes of the conventional cell.", "The remaining notes are on the crystal's structure and ground state.", "The gap in r²SCAN is typically 20 to 30% too narrow, by our tests."], "structure": {"cell": {"a": 3.951, "b": 6.937, "c": 6.516}, "sites": [["Cd", "2a", 0, 0.1718, 0], ["Zn", "2b", 0.5, 0.338, 0.4961], ["S", "2a", 0, 0.1803, 0.3903], ["S", "2b", 0.5, 0.3533, 0.8548]], "relaxed_in": "r²SCAN", "starting_structure": "a calculated one from the Alexandria database"}, "values": {"has_imaginary_modes": false, "highest_frequency_cm-1": 333, "optical_frequencies_at_gamma_cm-1": [46, 53, 65, 70, 75, 93, 146, 169, 174, 243, 245, 253, 256, 261, 263, 272, 279, 295, 307, 322, 324], "highest_longitudinal_frequency_at_gamma_cm-1": 333, "frequencies_at_zone_boundary_cm-1": {"q = (0, 1/2, 0)": [36, 45, 48, 48, 68, 71, 85, 94, 102, 114, 156, 169, 250, 250, 252, 263, 268, 270, 281, 293, 309, 318, 322, 327], "q = (0, 0, 1/2)": [42, 42, 43, 43, 66, 66, 69, 69, 121, 121, 173, 173, 248, 248, 259, 259, 270, 270, 280, 280, 307, 307, 327, 327], "q = (1/2, 1/2, 0)": [48, 59, 59, 70, 74, 79, 93, 100, 148, 165, 167, 173, 259, 263, 268, 276, 279, 286, 293, 303, 306, 307, 315, 315], "q = (0, 1/2, 1/2)": [52, 52, 64, 64, 70, 70, 77, 77, 131, 131, 152, 152, 256, 256, 263, 263, 267, 267, 288, 288, 308, 308, 325, 325], "q = (1/2, 0, 1/2)": [53, 53, 72, 72, 78, 78, 94, 94, 164, 164, 167, 167, 262, 262, 281, 281, 287, 287, 293, 293, 307, 307, 312, 312], "q = (1/2, 1/2, 1/2)": [53, 53, 62, 62, 68, 68, 84, 84, 170, 170, 174, 174, 268, 268, 275, 275, 276, 276, 293, 293, 307, 307, 313, 313], "q = (1/2, 0, 0)": [63, 69, 79, 82, 82, 83, 97, 99, 139, 150, 164, 167, 260, 268, 280, 284, 285, 285, 294, 300, 304, 309, 312, 316]}, "dispersion_cm-1": {"(ζ, 0, 0)": {"ζ = 0": [0, 0, 0, 46, 53, 65, 70, 75, 93, 146, 169, 174, 245, 253, 256, 261, 263, 272, 278, 295, 307, 313, 322, 324], "ζ = 1/8*": [22, 23, 46, 57, 57, 74, 81, 83, 94, 144, 167, 171, 247, 255, 260, 264, 271, 275, 281, 297, 306, 312, 321, 323], "ζ = 1/4": [42, 46, 64, 73, 77, 77, 94, 99, 105, 146, 160, 168, 251, 259, 269, 270, 283, 285, 287, 302, 302, 310, 318, 319], "ζ = 3/8*": [57, 63, 73, 79, 83, 84, 96, 100, 128, 155, 158, 167, 257, 265, 276, 277, 283, 290, 296, 300, 302, 310, 314, 316], "ζ = 1/2": [63, 69, 79, 82, 82, 83, 97, 99, 139, 150, 164, 167, 260, 268, 280, 284, 285, 285, 294, 300, 304, 309, 312, 316]}, "(0, ζ, 0)": {"ζ = 0": [0, 0, 0, 46, 53, 65, 70, 75, 93, 148, 169, 174, 243, 245, 253, 261, 263, 271, 279, 295, 302, 320, 322, 328], "ζ = 1/8*": [12, 13, 29, 46, 57, 65, 70, 74, 94, 145, 167, 174, 244, 246, 254, 261, 266, 270, 279, 295, 303, 320, 322, 328], "ζ = 1/4*": [24, 25, 47, 56, 64, 66, 71, 74, 96, 137, 163, 173, 246, 247, 255, 262, 268, 271, 276, 294, 305, 319, 322, 328], "ζ = 3/8*": [32, 37, 46, 58, 68, 71, 80, 83, 99, 125, 158, 170, 248, 249, 254, 264, 265, 273, 278, 294, 308, 318, 322, 327], "ζ = 1/2": [36, 45, 48, 48, 68, 71, 85, 94, 102, 114, 156, 169, 250, 250, 252, 263, 268, 270, 281, 293, 309, 318, 322, 327]}, "(0, 0, ζ)": {"ζ = 0": [0, 0, 0, 46, 53, 65, 70, 75, 94, 146, 170, 174, 243, 253, 256, 261, 262, 272, 279, 290, 307, 310, 324, 333], "ζ = 1/8*": [13, 13, 33, 46, 52, 65, 70, 73, 91, 148, 171, 172, 244, 253, 256, 262, 262, 272, 279, 290, 307, 310, 324, 333], "ζ = 1/4*": [25, 26, 47, 50, 63, 66, 68, 70, 86, 148, 170, 173, 245, 252, 257, 261, 264, 274, 277, 287, 307, 309, 325, 331], "ζ = 3/8*": [35, 36, 46, 47, 64, 68, 70, 72, 97, 139, 171, 174, 246, 250, 258, 260, 267, 274, 276, 284, 307, 308, 326, 330], "ζ = 1/2": [42, 42, 43, 43, 66, 66, 69, 69, 121, 121, 173, 173, 248, 248, 259, 259, 270, 270, 280, 280, 307, 307, 327, 327]}}, "density_of_states": {"bin_width_cm-1": 20, "percent_of_modes": [0, 1, 9, 15, 9, 1, 2, 4, 8, 0, 0, 0, 6, 17, 11, 13, 4]}, "mean_frequency_cm-1": 192, "mean_frequency_by_element_cm-1": {"Cd": 101, "Zn": 145, "S": 260}, "debye_temperature_of_the_mean_frequency_K": 367, "widest_gap_cm-1": 68, "branch_groups": [{"branches": 12, "range_cm-1": [0, 175], "kinetic_energy_percent": {"Cd": 45, "Zn": 41, "S": 14}}, {"branches": 12, "range_cm-1": [243, 333], "kinetic_energy_percent": {"S": 86}}], "zero_point_energy_meV_per_atom": 35.6, "vibrational_free_energy_meV_per_atom": {"50 K": 35, "100 K": 31, "200 K": 12, "298 K": -18, "600 K": -149, "1000 K": -382}, "vibrational_entropy_J_per_K_mol_atoms": {"50 K": 4.6, "100 K": 11.9, "200 K": 24.1, "298 K": 32.8, "600 K": 49.5, "1000 K": 62.0}, "isochoric_heat_capacity_J_per_K_mol_atoms": {"50 K": 7.4, "100 K": 14.1, "200 K": 20.7, "298 K": 22.9, "600 K": 24.4, "1000 K": 24.7}, "isochoric_specific_heat_at_298_K_J_per_g_K": 0.378, "mean_on_site_force_constant_N_per_m": {"Cd": 100, "Zn": 103, "S": 138}, "rms_displacement_along_one_axis_at_298_K_Å": {"Cd": 0.12, "Zn": 0.112, "S": 0.102}, "rms_displacement_along_one_axis_at_0_K_Å": {"Cd": 0.045, "Zn": 0.049, "S": 0.051}, "rms_displacement_by_axis_at_298_K_Å": {"Cd": {"a": 0.12, "b": 0.118, "c": 0.123}, "Zn": {"a": 0.114, "b": 0.111, "c": 0.111}, "S": {"a": 0.103, "b": 0.102, "c": 0.102}}}, "ground_state": {"method": "r²SCAN", "program": "dft", "energy_above_hull_meV_per_atom": 13, "magnetic_order": "none"}, "notes_on_the_results": {"notes": ["The zone's boundary is listed only where a wave doubles the cell. The softest mode there has 49% of its kinetic energy on Cd, 29% on Zn and 23% on S, and moves the atoms mostly along a."]}, "run_times": {"this_property": ["r²SCAN single point, 17 runs (8 atoms, 128 k-points): 14 to 51 s each on 4 vCPUs, summing to 6.3 min.", "r²SCAN single point, 72 runs: from 11 s (16 atoms, 64 k-points) to 35 s (32 atoms, 32 k-points) on 16 vCPUs (AMD EPYC), summing to 23 min.", "r²SCAN DFPT permittivity and Born charges with their ground state (8 atoms, 90 k-points, further k-points of its own for the field's response): 32 s on 16 vCPUs (AMD EPYC).", "phonopy, phonon spectrum and thermal properties from given force constants (8 atoms): 2 s on 4 vCPUs (Intel Xeon).", "phonopy, phonon density of states from given force constants (8 atoms): 1 s on 4 vCPUs (Intel Xeon).", "phonopy, phonon dispersion from given force constants (8 atoms): 1 s on 4 vCPUs (Intel Xeon).", "Together these used 6.7 vCPU-hours."]}}